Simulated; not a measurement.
{"formula": "Y2Pd2Sn", "space_group": "P4/mbm", "property": "Mössbauer parameters", "of": {"nucleus": "119Sn"}, "method": {"name": "r²SCAN", "program": "dft", "known_error": "In our tests its isomer shifts missed 27 measured ones by 0.12 mm/s on average, and its splittings were typically a quarter off, and too large for tin(II)."}, "notes": ["The parameters are for atoms at rest. Velocities are for the γ ray of 23.87 keV. The splitting has the sign of eQVzz, for the excited level's tabulated quadrupole moment Q of −132 mb (Stone, IAEA, INDC(NDS)-0833, 2021).", "The isomer shift is against CaSnO₃ or SnO₂, from the density at the nucleus by a straight line that is fitted to the measured shifts of 27 sites. How well it ranks similar crystals hasn't been tested.", "Spin–orbit coupling is left out, which can move the gradients at and beside Sn. In our tests it moved some heavy elements' by next to nothing, and Bi's in Bi₂Se₃ by over half."], "caution": "The crystal's structure or ground state is in some doubt; see the notes after the results.", "structure": {"cell": {"a": 7.673, "c": 3.722}, "sites": [["Y", "4g", 0.1748, 0.6748, 0], ["Pd", "4h", 0.3731, 0.8731, 0.5], ["Sn", "2b", 0, 0, 0.5]], "relaxed_in": "r²SCAN", "starting_structure": "a calculated one from the Alexandria database"}, "values": {"sites": {"Sn": {"isomer_shift_mm_per_s": 1.82, "quadrupole_splitting_mm_per_s": -0.74, "Vzz_1e21_V_per_m2": 8.9, "asymmetry": 0, "Vzz_axis": "along c"}}}, "ground_state": {"method": "r²SCAN", "program": "dft", "energy_above_hull_meV_per_atom": 0, "magnetic_order": "none"}, "notes_on_the_results": {"notes": ["At Sn, a coarser mesh of k-points changes the quadrupole splitting by 0.05 mm/s.", "By Löwdin's projections, Sn's valence shell holds 1.41 s and 3.05 p electrons, of which the p orbital along the axis of Vzz holds 0.93 electrons, and the two across it 1.06 each on average. These counts move charge from anions to cations, so they compare only between sites with like neighbours, and to about 0.03 electron. In our tests an imbalance of under 0.2 electron followed the gradient poorly. In a few test crystals an s electron was worth about +3.6 mm/s of shift, and a p electron −0.4.", "The remaining notes are on the crystal's structure and ground state.", "Learned potentials relaxed some other structures of this formula and put them higher, and DFT didn't calculate them, so one may still be lower."]}, "run_times": {"this_property": ["r²SCAN single point with electric field gradients, 2 runs (10 atoms): 10 s (882 k-points) and 17 s (1,782 k-points) on 16 vCPUs (AMD EPYC).", "r²SCAN single point (10 atoms, 400 k-points): 27 s on 4 vCPUs (AMD EPYC).", "Together these used 9.0 vCPU-minutes."]}}